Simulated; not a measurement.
{"formula": "Li2MgSnS4", "space_group": "I-4", "property": "Bader charges", "method": {"name": "r²SCAN, with Bader's analysis of the density", "program": "our DFT code", "known_error": "In our tests on over 100 crystals, our DFT code's and VASP's mean charges of an element differed by 0.01 e in the median, and by about 0.3 e at most, in perchlorates, where our DFT code's match a calculation with all the electrons."}, "notes": ["A Bader charge is not an oxidation state: in a salt it's usually smaller, and in an alloy it also counts how the atoms share the space.", "Our own script averages the atoms' charges, and gives any maximum of the density on a bond between two like atoms of a non-metal or metalloid to those atoms.", "The values leave out spin–orbit coupling.", "The remaining notes are on the crystal's structure and ground state.", "The gap in r²SCAN is typically 20 to 30% too narrow, by our tests."], "values": {"mean_charges_e": {"Li": 0.89, "Mg": 1.67, "Sn": 1.63, "S": -1.27}, "mean_basin_volumes_Å3": {"Li": 3.7, "Mg": 6.4, "Sn": 18.5, "S": 36.5}}, "structure": {"cell": {"a": 5.679, "c": 11.053}, "sites": [["Li", "2a", 0, 0, 0], ["Li", "2c", 0, 0.5, 0.25], ["Mg", "2b", 0, 0, 0.5], ["Sn", "2d", 0, 0.5, 0.75], ["S", "8g", 0.2439, 0.2535, 0.8751]], "relaxed_in": "r²SCAN", "starting_structure": "a calculated one, made by putting other elements into a structure from the Materials Project or the Crystallography Open Database and relaxing it with the learned potential PET-OMat"}, "ground_state": {"method": "r²SCAN", "program": "our DFT code", "energy_above_hull_meV_per_atom": 0, "magnetic_order": "none"}, "run_times": {"this_property": ["Our DFT code, r²SCAN single point with Bader charges (8 atoms, 245 k-points): 11 s on 4 vCPUs (AMD EPYC)."]}}